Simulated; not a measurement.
{"material": "amorphous Zr₀.₇Ti₀.₃O₂ on GaP", "family": "amorphous insulators on silicon, germanium and other cubic channels", "design": {"channel": "GaP", "host": "Zr", "guest": "Ti", "share": 0.3, "nitrogen": 0}, "what": "one periodic stack of amorphous Zr₀.₇Ti₀.₃O₂ and GaP(001), with two interfaces", "formula": "Ga48Ti12Zr28O92P40", "method": "A stack is periodic, with two abrupt interfaces on GaP(001), and has no native oxide, interlayer, hydrogen or fixed charge. Both of the channel's faces end in Ga. The insulator has just enough extra anions to take the electrons of the faces' cut bonds. The insulator was melted and quenched between the faces by the learned potential PET-MAD, with every mass set to 25 u, under restraints that keep the channel whole, its back bonds free of anions, the anions apart and the film unpolarised. Then r²SCAN relaxed it for up to about eight steps at one k-point, with the channel's inner planes held, and lined up the two sides by the potentials at their atoms. The insulator's edges are medians over 6 cells of the glass alone, which PET-MAD quenched and r²SCAN relaxed. They are from PBE0 with 1/ε∞ of exact exchange, in one snapshot of PET-MAD's zero-point and 300 K vibrations. The channel's edges are HSE06's at r²SCAN's lattice, with the valence edge raised as spin–orbit coupling raises r²SCAN's. The code is our DFT code, but for the channel's lattice and spin–orbit shift and the glass's ε∞, which are VASP's.", "check_against_measurements": {"summary": "This method failed its check, against internal photoemission from one group on 12 channels and photoemission from seven groups on silicon. Between channels, a change in the insulator's conduction edge over the channel's valence edge was 0.68 eV off (root mean square), where 0.5 was allowed and predicting no change gives 0.70. A change of insulator was 0.69 eV off for electrons, against 0.64, and 0.87 for holes, against 0.92. Without silica, both were about twice as far off as predicting no change. Against internal photoemission, the conduction edges of insulators other than silica lay 0.5 eV too low on silicon, on average, and 0.5 eV too high on germanium. Barriers for holes were 0.7 eV too high on average, and Al₂O₃'s and HfO₂'s on silicon 0.9 to 2.3 eV too high. Nine of the alloy channels weren't compared, SiGe among them. The channel's gap, which the barrier for electrons subtracts, is unchecked, as are the density, the permittivity and the bonds.", "properties": {}}, "caveats": ["The potential feels no long-range field, and it sets where the ions near the interface end up, and so the interface's dipole. Melting eight pairs again in r²SCAN moved their mean barriers by up to 0.7 eV, and the standard errors leave that out.", "A stack has a gap if r²SCAN gives it over 0.3 eV at its one k-point. The others are averaged in, and the mean is unsound if they are the majority.", "By our own rule, a cell is partly crystallised if its cations' strongest Bragg peak is over half a perfect crystal's. Glassy ones have 0.15 to 0.4 of it, and some lie between.", "The hybrid's gaps of these glasses can miss those of real films by about 2 eV either way. Silica's is 9.9 eV against a measured 8.9 (Afanas'ev and Stesmans, 2000)."], "this_stack": {"electron_barrier_ev": 0.08, "hole_barrier_ev": 2.66, "r2scan_gap_at_one_k_point_ev": 1.076}, "mean_of_all_stacks": {"electron_barrier_ev": 0.54, "hole_barrier_ev": 2.2, "percent_with_a_gap": 100.0}, "partly_crystallised": false, "strongest_bragg_peak_of_the_cations": 0.271, "mean_atom_of_the_channel_faces": {"bonds_to_insulator_anions": 2.125, "bonds_to_insulator_cations": 0.0, "bonds_along_the_face": 0.0, "share_with_under_four_bonds": 0.0}, "largest_force_left_ev_angstrom": 0.343, "quench_ps": 13.8, "structure_from_learned_potential": {"lattice_angstrom": [[10.9, 0.0, 0.0], [0.0, 10.9, 0.0], [0.0, 0.0, 30.488]], "sites_fractional": [["Ga", 0.0272, 0.0163, 0.4481], ["Ga", 0.2679, 0.2575, 0.4526], ["Ga", 0.0041, 0.4756, 0.4409], ["Ga", 0.2468, 0.7642, 0.4511], ["Ga", 0.4751, 0.9692, 0.4484], ["Ga", 0.7706, 0.27, 0.4462], ["Ga", 0.4972, 0.4998, 0.4537], ["Ga", 0.7324, 0.7354, 0.4477], ["P", 0.1378, 0.3645, 0.3994], ["P", 0.3843, 0.1262, 0.4062], ["P", 0.127, 0.878, 0.4016], ["P", 0.3703, 0.6268, 0.4073], ["P", 0.6267, 0.3819, 0.4045], ["P", 0.8764, 0.121, 0.4053], ["P", 0.6209, 0.8698, 0.4028], ["P", 0.8822, 0.6278, 0.4047], ["Ga", 0.0007, 0.2467, 0.3581], ["Ga", 0.2546, 0.0054, 0.3588], ["Ga", 0.001, 0.7519, 0.3578], ["Ga", 0.2525, 0.5028, 0.3587], ["Ga", 0.5057, 0.252, 0.3595], ["Ga", 0.7491, 0.9997, 0.3592], ["Ga", 0.4941, 0.7452, 0.3587], ["Ga", 0.752, 0.5034, 0.3587], ["P", 0.125, 0.125, 0.3128], ["P", 0.375, 0.375, 0.3128], ["P", 0.125, 0.625, 0.3128], ["P", 0.375, 0.875, 0.3128], ["P", 0.625, 0.125, 0.3128], ["P", 0.875, 0.375, 0.3128], ["P", 0.625, 0.625, 0.3128], ["P", 0.875, 0.875, 0.3128], ["Ga", 0.0, 0.0, 0.2681], ["Ga", 0.25, 0.25, 0.2681], ["Ga", 0.0, 0.5, 0.2681], ["Ga", 0.25, 0.75, 0.2681], ["Ga", 0.5, 0.0, 0.2681], ["Ga", 0.75, 0.25, 0.2681], ["Ga", 0.5, 0.5, 0.2681], ["Ga", 0.75, 0.75, 0.2681], ["P", 0.125, 0.375, 0.2235], ["P", 0.375, 0.125, 0.2235], ["P", 0.125, 0.875, 0.2235], ["P", 0.375, 0.625, 0.2235], ["P", 0.625, 0.375, 0.2235], ["P", 0.875, 0.125, 0.2235], ["P", 0.625, 0.875, 0.2235], ["P", 0.875, 0.625, 0.2235], ["Ga", 0.0, 0.25, 0.1788], ["Ga", 0.25, 0.0, 0.1788], ["Ga", 0.0, 0.75, 0.1788], ["Ga", 0.25, 0.5, 0.1788], ["Ga", 0.5, 0.25, 0.1788], ["Ga", 0.75, 0.0, 0.1788], ["Ga", 0.5, 0.75, 0.1788], ["Ga", 0.75, 0.5, 0.1788], ["P", 0.125, 0.125, 0.1341], ["P", 0.375, 0.375, 0.1341], ["P", 0.125, 0.625, 0.1341], ["P", 0.375, 0.875, 0.1341], ["P", 0.625, 0.125, 0.1341], ["P", 0.875, 0.375, 0.1341], ["P", 0.625, 0.625, 0.1341], ["P", 0.875, 0.875, 0.1341], ["Ga", 0.0, 0.9958, 0.0882], ["Ga", 0.2559, 0.2482, 0.0915], ["Ga", 0.0002, 0.5, 0.0905], ["Ga", 0.2566, 0.7441, 0.0881], ["Ga", 0.4997, 0.0004, 0.0902], ["Ga", 0.7541, 0.248, 0.0867], ["Ga", 0.5038, 0.495, 0.0866], ["Ga", 0.7455, 0.7562, 0.0898], ["P", 0.1286, 0.3694, 0.0499], ["P", 0.3907, 0.1383, 0.046], ["P", 0.1358, 0.8735, 0.043], ["P", 0.3771, 0.6155, 0.0394], ["P", 0.6364, 0.3788, 0.0383], ["P", 0.8687, 0.1094, 0.0419], ["P", 0.6152, 0.8754, 0.0449], ["P", 0.8792, 0.6358, 0.0481], ["Ga", 0.0142, 0.2308, 0.0086], ["Ga", 0.2561, 0.0217, 0.007], ["Ga", 0.0208, 0.7342, 0.0013], ["Ga", 0.2307, 0.4975, 1.0], ["Ga", 0.5298, 0.2345, 0.9935], ["Ga", 0.7178, 0.0035, 0.994], ["Ga", 0.5142, 0.7372, 0.9969], ["Ga", 0.7481, 0.5344, 0.9996], ["Ti", 0.3578, 0.8797, 0.9077], ["O", 0.7355, 0.0363, 0.7231], ["Zr", 0.9166, 0.1982, 0.8555], ["O", 0.7463, 0.8922, 0.9507], ["Ti", 0.1241, 0.3063, 0.626], ["O", 0.2369, 0.4739, 0.8261], ["O", 0.4641, 0.9733, 0.8759], ["O", 0.343, 0.6626, 0.521], ["O", 0.669, 0.4911, 0.6581], ["O", 0.0154, 0.2452, 0.5372], ["O", 0.1382, 0.1393, 0.4639], ["Zr", 0.0343, 0.9753, 0.6814], ["O", 0.6225, 0.6317, 0.4753], ["Zr", 0.5997, 0.6778, 0.6245], ["O", 0.8882, 0.0694, 0.6528], ["O", 0.2982, 0.2131, 0.5168], ["O", 0.5994, 0.1713, 0.6793], ["O", 0.5208, 0.5811, 0.795], ["Zr", 0.9576, 0.7596, 0.5231], ["O", 0.432, 0.7895, 0.9477], ["O", 0.9665, 0.4394, 0.7649], ["Zr", 0.5693, 0.5488, 0.727], ["O", 0.2192, 0.6923, 0.6713], ["O", 0.0094, 0.0813, 0.7397], ["Zr", 0.7819, 0.7355, 0.9259], ["O", 0.5839, 0.0733, 0.7896], ["Ti", 0.8678, 0.7559, 0.8101], ["O", 0.4338, 0.2531, 0.843], ["O", 0.2183, 0.0533, 0.809], ["O", 0.737, 0.2763, 0.6255], ["O", 0.8662, 0.5873, 0.8112], ["O", 0.0556, 0.7822, 0.8158], ["O", 0.8852, 0.7885, 0.87], ["O", 0.9008, 0.8683, 0.7581], ["O", 0.547, 0.8727, 0.7275], ["O", 0.8453, 0.5541, 0.9475], ["O", 0.466, 0.6496, 0.6806], ["O", 0.5495, 0.4477, 0.5131], ["O", 0.55, 0.964, 0.5045], ["Ti", 0.1918, 0.5956, 0.5339], ["O", 0.0967, 0.4849, 0.4939], ["O", 0.4618, 0.4, 0.6979], ["O", 0.8713, 0.3069, 0.6941], ["O", 0.4511, 0.5171, 0.8739], ["Zr", 0.0707, 0.7726, 0.8841], ["O", 0.3248, 0.7148, 0.7663], ["O", 0.9683, 0.3306, 0.9645], ["O", 0.9766, 0.7732, 0.9443], ["O", 0.9871, 0.1192, 0.9064], ["Zr", 0.2653, 0.2235, 0.8076], ["O", 0.7744, 0.3852, 0.5476], ["O", 0.0699, 0.2667, 0.8141], ["O", 0.1736, 0.9008, 0.7269], ["Zr", 0.3984, 0.3607, 0.5399], ["O", 0.9497, 0.0351, 0.822], ["O", 0.1984, 0.6811, 0.5902], ["O", 0.8441, 0.244, 0.7854], ["O", 0.3852, 0.9718, 0.6771], ["Zr", 0.0098, 0.4768, 0.9336], ["O", 0.9634, 0.8146, 0.673], ["O", 0.8531, 0.5965, 0.5071], ["O", 0.6921, 0.603, 0.5759], ["O", 0.1722, 0.9252, 0.8946], ["Zr", 0.783, 0.0262, 0.7897], ["Ti", 0.7782, 0.1667, 0.6749], ["Ti", 0.6985, 0.5372, 0.5238], ["Ti", 0.3075, 0.0463, 0.6264], ["O", 0.4573, 0.3012, 0.9442], ["O", 0.7013, 0.4102, 0.8376], ["O", 0.0718, 0.5879, 0.8795], ["Zr", 0.0474, 0.47, 0.8255], ["O", 0.7278, 0.8571, 0.8064], ["O", 0.6987, 0.8016, 0.6535], ["Zr", 0.9576, 0.4224, 0.5353], ["O", 0.6285, 0.1228, 0.9689], ["O", 0.2246, 0.4237, 0.6538], ["O", 0.1987, 0.3241, 0.7528], ["O", 0.9739, 0.3703, 0.6099], ["O", 0.1363, 0.1312, 0.9834], ["O", 0.3792, 0.2051, 0.6474], ["O", 0.3544, 0.8743, 0.4779], ["O", 0.3606, 0.3971, 0.4731], ["Zr", 0.3172, 0.5794, 0.6265], ["Ti", 0.838, 0.4264, 0.6494], ["O", 0.124, 0.7253, 0.4941], ["O", 0.7413, 0.0661, 0.5645], ["Zr", 0.7322, 0.83, 0.7152], ["Ti", 0.6906, 0.9335, 0.5338], ["Zr", 0.5193, 0.0547, 0.7231], ["O", 0.7938, 0.8375, 0.4961], ["O", 0.6083, 0.8271, 0.5678], ["Zr", 0.3121, 0.2951, 0.7006], ["O", 0.3141, 0.0061, 0.9498], ["O", 0.2268, 0.4351, 0.9419], ["Ti", 0.7949, 0.4118, 0.7861], ["O", 0.4316, 0.7192, 0.601], ["O", 0.955, 0.3827, 0.8734], ["Zr", 0.3293, 0.7972, 0.7076], ["O", 0.1908, 0.175, 0.5958], ["O", 0.6484, 0.6543, 0.9744], ["O", 0.6892, 0.2046, 0.4941], ["O", 0.682, 0.4114, 0.7461], ["Zr", 0.1616, 0.0993, 0.9179], ["O", 0.9174, 0.5673, 0.6528], ["O", 0.7096, 0.6609, 0.7344], ["O", 0.3492, 0.9681, 0.5757], ["Zr", 0.1333, 0.1184, 0.5308], ["Zr", 0.0173, 0.2685, 0.7427], ["Zr", 0.4263, 0.8267, 0.5432], ["O", 0.0265, 0.9637, 0.5074], ["Zr", 0.3437, 0.6254, 0.8229], ["Zr", 0.0315, 0.6998, 0.6265], ["O", 0.3795, 0.1709, 0.7471], ["Zr", 0.5518, 0.328, 0.6388], ["O", 0.5375, 0.2527, 0.5728], ["O", 0.1161, 0.228, 0.6793], ["O", 0.6697, 0.6641, 0.8775], ["Zr", 0.5543, 0.1146, 0.8512], ["O", 0.0981, 0.5927, 0.9817], ["O", 0.7395, 0.1241, 0.8539], ["Ti", 0.6042, 0.5422, 0.8483], ["O", 0.8898, 0.3742, 0.4692], ["O", 0.165, 0.9673, 0.6371], ["O", 0.9545, 0.8141, 0.5831], ["O", 0.2483, 0.4533, 0.5663], ["Ti", 0.696, 0.2266, 0.5514], ["O", 0.0166, 0.5913, 0.5632], ["O", 0.2298, 0.2349, 0.8808], ["O", 0.4591, 0.4614, 0.6057], ["Zr", 0.3552, 0.3695, 0.9003], ["O", 0.2925, 0.7439, 0.869], ["Zr", 0.085, 0.9463, 0.7835]]}, "structure_after_r2scan": {"lattice_angstrom": [[10.9, 0.0, 0.0], [0.0, 10.9, 0.0], [0.0, 0.0, 30.488]], "sites_fractional": [["Ga", 0.0339, 0.027, 0.4488], ["Ga", 0.2552, 0.2654, 0.4439], ["Ga", 0.9952, 0.4799, 0.4428], ["Ga", 0.2483, 0.761, 0.4536], ["Ga", 0.4699, 0.9789, 0.4474], ["Ga", 0.7705, 0.2696, 0.4484], ["Ga", 0.4916, 0.4943, 0.4542], ["Ga", 0.7239, 0.7379, 0.4483], ["P", 0.1267, 0.3754, 0.397], ["P", 0.3793, 0.1293, 0.4036], ["P", 0.129, 0.8803, 0.4031], ["P", 0.3692, 0.6249, 0.4073], ["P", 0.6267, 0.3808, 0.4057], ["P", 0.8772, 0.1232, 0.406], ["P", 0.616, 0.8744, 0.403], ["P", 0.8767, 0.631, 0.4058], ["Ga", 0.9973, 0.246, 0.3571], ["Ga", 0.253, 0.003, 0.3578], ["Ga", 0.0016, 0.7538, 0.3588], ["Ga", 0.2537, 0.5052, 0.3573], ["Ga", 0.5065, 0.2533, 0.3588], ["Ga", 0.7497, 0.9998, 0.3593], ["Ga", 0.4939, 0.745, 0.3587], ["Ga", 0.7511, 0.5032, 0.3591], ["P", 0.125, 0.125, 0.3128], ["P", 0.375, 0.375, 0.3128], ["P", 0.125, 0.625, 0.3128], ["P", 0.375, 0.875, 0.3128], ["P", 0.625, 0.125, 0.3128], ["P", 0.875, 0.375, 0.3128], ["P", 0.625, 0.625, 0.3128], ["P", 0.875, 0.875, 0.3128], ["Ga", 0.0, 0.0, 0.2681], ["Ga", 0.25, 0.25, 0.2681], ["Ga", 0.0, 0.5, 0.2681], ["Ga", 0.25, 0.75, 0.2681], ["Ga", 0.5, 0.0, 0.2681], ["Ga", 0.75, 0.25, 0.2681], ["Ga", 0.5, 0.5, 0.2681], ["Ga", 0.75, 0.75, 0.2681], ["P", 0.125, 0.375, 0.2235], ["P", 0.375, 0.125, 0.2235], ["P", 0.125, 0.875, 0.2235], ["P", 0.375, 0.625, 0.2235], ["P", 0.625, 0.375, 0.2235], ["P", 0.875, 0.125, 0.2235], ["P", 0.625, 0.875, 0.2235], ["P", 0.875, 0.625, 0.2235], ["Ga", 0.0, 0.25, 0.1788], ["Ga", 0.25, 0.0, 0.1788], ["Ga", 0.0, 0.75, 0.1788], ["Ga", 0.25, 0.5, 0.1788], ["Ga", 0.5, 0.25, 0.1788], ["Ga", 0.75, 0.0, 0.1788], ["Ga", 0.5, 0.75, 0.1788], ["Ga", 0.75, 0.5, 0.1788], ["P", 0.125, 0.125, 0.1341], ["P", 0.375, 0.375, 0.1341], ["P", 0.125, 0.625, 0.1341], ["P", 0.375, 0.875, 0.1341], ["P", 0.625, 0.125, 0.1341], ["P", 0.875, 0.375, 0.1341], ["P", 0.625, 0.625, 0.1341], ["P", 0.875, 0.875, 0.1341], ["Ga", 0.9999, 0.9953, 0.0878], ["Ga", 0.2553, 0.2479, 0.0908], ["Ga", 0.0004, 0.4994, 0.0899], ["Ga", 0.2548, 0.7443, 0.0874], ["Ga", 0.4987, 0.0008, 0.0895], ["Ga", 0.7528, 0.2477, 0.0866], ["Ga", 0.502, 0.4956, 0.0864], ["Ga", 0.7451, 0.7555, 0.0894], ["P", 0.1274, 0.3675, 0.0483], ["P", 0.3865, 0.1355, 0.0442], ["P", 0.1319, 0.8706, 0.0413], ["P", 0.3728, 0.6133, 0.0388], ["P", 0.6318, 0.3762, 0.0384], ["P", 0.8664, 0.108, 0.0418], ["P", 0.6128, 0.8729, 0.0442], ["P", 0.8761, 0.6327, 0.047], ["Ga", 0.0129, 0.2268, 0.0076], ["Ga", 0.2516, 0.0184, 0.0042], ["Ga", 0.0164, 0.729, 0.9991], ["Ga", 0.2287, 0.4936, 0.997], ["Ga", 0.5251, 0.2332, 0.9921], ["Ga", 0.7159, 0.0024, 0.9941], ["Ga", 0.5085, 0.7353, 0.9961], ["Ga", 0.7413, 0.5304, 0.9995], ["Ti", 0.3458, 0.8686, 0.906], ["O", 0.8154, 0.0363, 0.7036], ["Zr", 0.8881, 0.1845, 0.854], ["O", 0.7464, 0.8904, 0.9509], ["Ti", 0.0734, 0.2662, 0.6231], ["O", 0.2412, 0.4436, 0.8272], ["O", 0.4457, 0.9569, 0.8709], ["O", 0.3219, 0.6774, 0.5105], ["O", 0.6412, 0.4782, 0.6567], ["O", 0.0449, 0.2619, 0.5547], ["O", 0.1387, 0.1565, 0.4687], ["Zr", 0.0153, 0.9968, 0.6826], ["O", 0.6155, 0.634, 0.4763], ["Zr", 0.5824, 0.6716, 0.6282], ["O", 0.9315, 0.1231, 0.6366], ["O", 0.3042, 0.1993, 0.5303], ["O", 0.6108, 0.1674, 0.6819], ["O", 0.5051, 0.5867, 0.791], ["Zr", 0.9458, 0.7758, 0.5216], ["O", 0.4235, 0.7831, 0.9468], ["O", 0.9434, 0.4437, 0.7735], ["Zr", 0.5347, 0.544, 0.7241], ["O", 0.172, 0.657, 0.668], ["O", 0.0135, 0.0821, 0.7433], ["Zr", 0.7755, 0.7322, 0.9271], ["O", 0.5687, 0.0918, 0.7803], ["Ti", 0.792, 0.7652, 0.8147], ["O", 0.4211, 0.2382, 0.8407], ["O", 0.2074, 0.0474, 0.8126], ["O", 0.7258, 0.2815, 0.6216], ["O", 0.7558, 0.6002, 0.8021], ["O", 0.056, 0.7835, 0.8157], ["O", 0.8737, 0.7703, 0.8676], ["O", 0.8443, 0.8457, 0.762], ["O", 0.6184, 0.9308, 0.726], ["O", 0.8367, 0.5455, 0.9467], ["O", 0.424, 0.6352, 0.674], ["O", 0.5414, 0.4486, 0.5133], ["O", 0.5391, 0.9833, 0.504], ["Ti", 0.1763, 0.6074, 0.5326], ["O", 0.0855, 0.4892, 0.4958], ["O", 0.4322, 0.3896, 0.6962], ["O", 0.86, 0.3146, 0.6921], ["O", 0.45, 0.5123, 0.868], ["Zr", 0.0642, 0.7589, 0.8802], ["O", 0.301, 0.6851, 0.7607], ["O", 0.9671, 0.3211, 0.9618], ["O", 0.9697, 0.7616, 0.9416], ["O", 0.9771, 0.1028, 0.9001], ["Zr", 0.2545, 0.2194, 0.8064], ["O", 0.7677, 0.3877, 0.5454], ["O", 0.0548, 0.2498, 0.8126], ["O", 0.1314, 0.884, 0.7305], ["Zr", 0.3935, 0.3556, 0.5407], ["O", 0.9095, 0.0248, 0.8163], ["O", 0.1912, 0.6927, 0.5876], ["O", 0.8243, 0.238, 0.781], ["O", 0.3744, 0.9292, 0.6849], ["Zr", 0.0008, 0.4708, 0.933], ["O", 0.9324, 0.8334, 0.6709], ["O", 0.8417, 0.6063, 0.5097], ["O", 0.6814, 0.596, 0.5804], ["O", 0.1623, 0.9123, 0.8934], ["Zr", 0.75, 0.0184, 0.776], ["Ti", 0.79, 0.1704, 0.665], ["Ti", 0.6898, 0.5425, 0.526], ["Ti", 0.2909, 0.0134, 0.6309], ["O", 0.4536, 0.3004, 0.9427], ["O", 0.6847, 0.4005, 0.8377], ["O", 0.0647, 0.5711, 0.8756], ["Zr", 0.0508, 0.4395, 0.8275], ["O", 0.6808, 0.8891, 0.8182], ["O", 0.6688, 0.8231, 0.6404], ["Zr", 0.951, 0.4274, 0.5391], ["O", 0.6274, 0.1222, 0.9695], ["O", 0.1952, 0.3793, 0.6413], ["O", 0.1754, 0.3323, 0.7508], ["O", 0.9465, 0.3845, 0.6119], ["O", 0.1283, 0.1239, 0.9804], ["O", 0.3778, 0.1586, 0.6581], ["O", 0.3501, 0.8849, 0.4765], ["O", 0.3563, 0.3783, 0.4725], ["Zr", 0.2998, 0.5674, 0.6219], ["Ti", 0.8176, 0.4402, 0.6491], ["O", 0.1028, 0.7297, 0.4911], ["O", 0.7287, 0.0664, 0.5686], ["Zr", 0.7513, 0.8262, 0.6974], ["Ti", 0.6777, 0.9433, 0.532], ["Zr", 0.4878, 0.0622, 0.7154], ["O", 0.7861, 0.8517, 0.4941], ["O", 0.5973, 0.8218, 0.5589], ["Zr", 0.2772, 0.2848, 0.6972], ["O", 0.3056, 0.0002, 0.9467], ["O", 0.2266, 0.4336, 0.939], ["Ti", 0.7676, 0.4092, 0.7857], ["O", 0.4269, 0.689, 0.592], ["O", 0.9407, 0.3681, 0.8727], ["Zr", 0.2651, 0.776, 0.7063], ["O", 0.1764, 0.128, 0.6047], ["O", 0.644, 0.6524, 0.9741], ["O", 0.6919, 0.1974, 0.4957], ["O", 0.6581, 0.4176, 0.7438], ["Zr", 0.1515, 0.0912, 0.915], ["O", 0.8862, 0.5874, 0.6525], ["O", 0.6556, 0.6706, 0.7081], ["O", 0.3387, 0.9473, 0.5796], ["Zr", 0.1442, 0.1172, 0.5354], ["Zr", 0.9955, 0.2665, 0.7441], ["Zr", 0.419, 0.8231, 0.5396], ["O", 0.0283, 0.9738, 0.5079], ["Zr", 0.3337, 0.6085, 0.8221], ["Zr", 0.0198, 0.7077, 0.6251], ["O", 0.3488, 0.1673, 0.7464], ["Zr", 0.5398, 0.3163, 0.6406], ["O", 0.5317, 0.2465, 0.574], ["O", 0.1008, 0.2042, 0.6827], ["O", 0.6572, 0.6724, 0.8768], ["Zr", 0.5397, 0.0963, 0.8449], ["O", 0.0918, 0.5854, 0.9799], ["O", 0.7123, 0.1319, 0.8559], ["Ti", 0.6085, 0.5511, 0.8424], ["O", 0.8936, 0.3684, 0.4725], ["O", 0.1587, 0.9202, 0.6471], ["O", 0.9525, 0.8273, 0.5817], ["O", 0.2547, 0.4758, 0.5594], ["Ti", 0.689, 0.2268, 0.5532], ["O", 0.0063, 0.5954, 0.5659], ["O", 0.2194, 0.2318, 0.8803], ["O", 0.4327, 0.4339, 0.607], ["Zr", 0.3537, 0.3647, 0.8973], ["O", 0.2829, 0.7281, 0.8674], ["Zr", 0.0685, 0.9483, 0.7899]]}, "definitions": "The barrier for holes is the channel's valence edge less the insulator's, and that for electrons is the insulator's conduction edge less the channel's. By our own rule, the glass's valence edge passes over one filled level for every 20 anions, which in oxides usually puts it 0.2 to 0.7 eV under the highest, and with nitrogen can put it further. Its conduction edge passes over up to as many empty levels that are spread over fewer than ten atoms.", "run_times": ["r²SCAN and HSE06 on the channel's crystal in our DFT code (8 atoms): 15 s on 16 vCPUs (AMD EPYC).", "melt, quench and vibrations of the glass with PET-MAD, 6 runs (99 atoms): 1,515 to 1,631 s each on 4 vCPUs (AMD EPYC).", "r²SCAN relaxation of the glass in our DFT code, 6 runs (99 atoms): 95 to 451 s each on 16 vCPUs (AMD EPYC, Intel Xeon).", "levels of the glass in our DFT code, once with HSE06 and twice with dielectric-dependent PBE0, 6 runs (99 atoms): 178 to 382 s each on 16 vCPUs (AMD EPYC, Intel Xeon).", "melt and quench of the insulator on the channel with PET-MAD, 10 runs (220 atoms): 742 to 2,290 s each on 16 vCPUs (AMD EPYC, Intel Xeon).", "r²SCAN relaxation of the stack in our DFT code, 10 runs (220 atoms): 167 to 318 s each on 16 vCPUs (AMD EPYC, Intel Xeon)."]}